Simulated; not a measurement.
{"formula": "Tl2MoI4Cl2", "space_group": "P-1", "property": "refractive index and optical absorption", "method": {"name": "r²SCAN+U+rVV10 by independent particles, moved to HSE06's gap, without excitons, local fields, phonons or spin–orbit coupling", "program": "dft", "known_error": "We have no test on magnets, and in our tests on 54 other crystals with direct gaps over 1.2 eV, it missed the refractive index measured below the gap by 3% on average."}, "notes": ["Spin–orbit coupling, which is left out, may change the gap and this spectrum.", "The onsets share the error of HSE06's gap. In our one test on a magnet of a 4d or 5d metal HSE06's gap was about 2 eV wider than the measured one, and in 44 magnetic insulators of 3d metals it missed by 0.7 eV on average.", "The remaining notes are on the crystal's structure and ground state.", "r²SCAN+U+rVV10 can choose the wrong magnetic order, or give one to a crystal that really has none."], "caution": "Some of these results are doubtful; see the notes after them.", "values": {"refractive_index_at_long_wavelengths": 2.86, "electronic_permittivity": 8.47, "refractive_index_at_589_nm": 2.09, "refractive_index_at_589_nm_by_polarisation": {"at 38° from a": 1.19, "at 30° from b": 2.49, "at 48° from c": 2.59}, "birefringence_at_long_wavelengths": 1.184, "birefringence_at_589_nm": 1.402, "abbe_number": null, "onset_of_direct_absorption_at_1_per_μm_eV": 0.66, "onset_above_band_gap_eV": 0.06, "onset_of_direct_absorption_at_10_per_μm_eV": 0.97, "direct_absorption_at_589_nm_per_μm": 4.2, "efficiency_of_an_ideal_solar_cell_0.5_μm_thick_by_direct_absorption_percent": 18.6}, "structure": {"cell": {"a": 6.224, "b": 6.914, "c": 7.438, "alpha": 105.81, "beta": 93.45, "gamma": 98.63}, "sites": [["Tl", "2i", 0.1663, 0.7501, 0.4338], ["Mo", "1a", 0, 0, 0], ["I", "2i", 0.2057, 0.6554, 0.9436], ["I", "2i", 0.3057, 0.2229, 0.3141], ["Cl", "2i", 0.229, 0.1237, 0.7843]], "relaxed_in": "r²SCAN+U+rVV10 (U = 2.7 eV on Mo)", "starting_structure": "a calculated one from the Alexandria database"}, "ground_state": {"method": "r²SCAN+U+rVV10", "program": "dft", "energy_above_hull_meV_per_atom": 67, "magnetic_order": "antiferromagnetic", "kind_of_order_is_decided_in_this_method": false}, "notes_on_the_results": {"notes": ["Every transition is moved up by 0.05 eV, which makes the least direct gap 0.64 eV, as in HSE06. The band gap in HSE06 is 0.61 eV, and without phonons nothing is absorbed between the two.", "The transition across r²SCAN+U+rVV10's least direct gap is weak: its Kane energy 2|p|²/m is 0.29 eV, as a mean over polarisations. The first transition at that point whose mean Kane energy is 1 eV or more lies 2.78 eV higher.", "Some polarisation reaches 1 per μm at 0.64 eV, and at 1.15 eV all of them do, a spread of 0.50 eV. The first polarisation lies at 43° from a and the last at 30° from c, 86° apart.", "Up to 8 eV, the mean ε₂, smoothed by 0.1 eV, has peaks of 7.4 at 1.0 eV and 7.8 at 5.4 eV.", "Light of 589 nm lies above the direct gap, so the index there is the real part of a complex one, which we haven't tested and which can change fast with the wavelength. The mean index rises by 0.3911 from 656 to 486 nm, for an Abbe number of 2.8, which doesn't count, since the crystal absorbs at or near those wavelengths.", "The mean indices, the absorption, its onsets and the efficiency are from n and k averaged over the three principal polarisations, whose permittivities are the eigenvalues of the complex tensor. The electronic permittivity is the mean of those eigenvalues in the static limit, and so needn't be the mean index squared. At 589 nm the three polarisations have indices of 1.19, 2.50 and 2.58, and coefficients 4πk/λ of 9.8, 1.6 and 1.1 per μm. The onsets that are given for single polarisations are for linear ones, which needn't be these. Where the polarisations differ much, a real film or powder can be far from their mean, depending on its grains' size and orientation.", "Sunlight (AM1.5G) offers 62.0 mA/cm² above the band gap of 0.61 eV, of which a film 500 nm thick on a mirror, with no reflection at its front, absorbs 60.0. With only the radiative loss of a perfect absorber with that gap, a film's efficiency would be 18.6%.", "In a magnet one shift for all transitions is crude, and those within an ion's own shell, which colour many such crystals, are missing. Local fields would lower the index and the absorption most for light polarised perpendicular to its chains. With Tl, spin–orbit coupling could lower the edge by anything from almost nothing to about 1.2 eV, and no value from this spectrum is corrected for that. If p, d or f levels of Tl and I form a band edge, spin–orbit coupling mixes them, which can brighten a weak or forbidden transition, though not one that parity forbids, and can shrink the spread between polarisations.", "Where absorption is strong near so narrow a direct gap, a small error in that gap changes the index greatly, even at long wavelengths. So the index, the permittivity and any birefringence may be far off.", "The remaining notes are on the crystal's structure and ground state.", "The crystal's relaxation began in space group C2/m with 9 atoms in the primitive cell, and didn't keep that symmetry.", "The magnetic order is undecided, since the lowest states are too close to rank with confidence.", "The gap depends on the order: in r²SCAN+U+rVV10 and on the same k-points, another state, with a net moment of 2.0 μB per formula unit, has a gap that is 0.07 eV narrower.", "The gap in r²SCAN+U+rVV10 may be too narrow, but a U on Mo or W can also open a gap in a crystal that is really a metal."]}, "run_times": {"this_property": ["HSE06 single point with band energies, 2 runs (18 atoms, 18 k-points, bands at 9 k-points, spin-polarised): 63 to 89 s each on 32 vCPUs (Intel Xeon).", "PBEsol+U single point, 6 runs (18 atoms, 9 k-points, spin-polarised): 15 to 23 s each on 4 vCPUs (Intel Xeon), summing to 1.9 min.", "PBEsol+U search for the lowest filling of the orbitals (18 atoms, 9 k-points, spin-polarised, light settings): 21 s on 4 vCPUs (Intel Xeon).", "r²SCAN+U+rVV10 single point with independent-particle optics (18 atoms, 72 k-points, 236 bands, k·p interpolation between the k-points, spin-polarised): 2.5 min on 16 vCPUs (AMD EPYC).", "r²SCAN+U+rVV10 single point with independent-particle optics (18 atoms, 72 k-points, 1 k-point for the optics, 40 empty bands, spin-polarised): 2.0 min on 16 vCPUs (Intel Xeon).", "Together these used 2.7 vCPU-hours."]}}